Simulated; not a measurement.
{"material": "amorphous Nb₀.₇Ga₀.₃O₂.₂ on 4H-SiC", "family": "amorphous insulators on GaN and silicon carbide", "design": {"channel": "4H-SiC", "host": "Nb", "guest": "Ga", "share": 0.3, "nitrogen": 0}, "what": "one periodic stack of amorphous Nb₀.₇Ga₀.₃O₂.₂ and 4H-SiC(0001), with two interfaces", "formula": "Ga9Nb21C120H24O78Si120", "method": "Quenched from the melt with the learned potential PET-MAD, and partly relaxed in r²SCAN with the channel's inner planes held. The barriers use this stack's line-up, HSE06 edges for the channel, and dielectric-dependent PBE0 edges for the vibrating glass. The channel is two mirrored halves, whose backs are capped with hydrogen and face each other across a gap.", "check_against_measurements": {"summary": "Barriers for holes were compared with 18 photoemission values from three groups, mostly of simple oxides on GaN. A change of insulator within one group's values was 0.63 eV off, against 1.03 eV for predicting no change, but among the metal oxides alone it was hardly better than predicting no change. Barriers for electrons failed the same check (1.6 eV off, no better than no change), and oxynitrides, the interface's own dipole and the other properties are unchecked.", "properties": {"barrier for holes": {"bar": "missed, with an error in a change of 0.63 eV, where 0.5 was allowed and predicting no change gives 1.03", "least_change_taken_as_resolved": "0.65 eV"}}, "failed": {"barrier for electrons": "an error in a change of 1.63 eV, against a bar of 0.50 and 1.60 for predicting no change"}}, "known_limit": "Against 12 measured cases on GaN and SiC, ten of this method's conduction edges were within about 0.8 eV, as often high as low. MgO's was about 3 eV too low, and that of an oxide of Al and Ti 1.5 eV too high. So a change in the barrier for electrons between insulators was no better than predicting none.", "caveats": ["By our own rule, a cell is partly crystallised if its cations' strongest Bragg peak is over half a perfect crystal's. Glassy ones have 0.15 to 0.4 of it, and some lie between.", "The hybrid's gaps of these glasses can miss those of real films by about 2 eV either way. Silica's is 9.9 eV against a measured 8.9 (Afanas'ev and Stesmans, 2000), and MgO's barriers on GaN are 2.3 eV for holes and 0.1 for electrons, against a measured 1.2 and 2.8 (Supardan and colleagues, 2019)."], "quench_ps": 13.8, "partly_crystallised": false, "strongest_bragg_peak_of_the_cations": 0.392, "barriers_ev": {"electrons": 0.274, "holes": 2.258}, "r2scan_gap_at_one_k_point_ev": 2.073, "largest_force_left_ev_angstrom": 0.189, "structure_from_learned_potential": {"lattice_angstrom": [[9.228, 5.328, 0.0], [-9.228, 5.328, 0.0], [0.0, 0.0, 48.75]], "sites_fractional": [["Si", 0.998, 0.5007, 0.5615], ["Si", 0.17, 0.8396, 0.5617], ["Si", 0.0005, 0.0031, 0.563], ["Si", 0.1617, 0.3366, 0.5647], ["Si", 0.3369, 0.6694, 0.5631], ["Si", 0.337, 0.1715, 0.5623], ["Si", 0.5, 0.5015, 0.5619], ["Si", 0.668, 0.8389, 0.5616], ["Si", 0.5019, 0.0038, 0.5615], ["Si", 0.6703, 0.3397, 0.5624], ["Si", 0.8373, 0.6706, 0.5609], ["Si", 0.8333, 0.171, 0.5631], ["C", 0.1688, 0.6696, 0.5506], ["C", 0.3361, 0.005, 0.549], ["C", 0.1686, 0.1714, 0.5508], ["C", 0.3318, 0.5013, 0.5503], ["C", 0.5001, 0.836, 0.5488], ["C", 0.5019, 0.3361, 0.5491], ["C", 0.6681, 0.6704, 0.5498], ["C", 0.8348, 0.004, 0.5496], ["C", 0.667, 0.1704, 0.5496], ["C", 0.8345, 0.5033, 0.5481], ["C", 0.0029, 0.838, 0.549], ["C", 0.9994, 0.3356, 0.549], ["Si", 0.1672, 0.667, 0.511], ["Si", 0.3339, 0.0012, 0.5104], ["Si", 0.167, 0.1679, 0.5113], ["Si", 0.3323, 0.4998, 0.5111], ["Si", 0.4997, 0.8336, 0.5104], ["Si", 0.5001, 0.3334, 0.5105], ["Si", 0.6668, 0.6672, 0.5107], ["Si", 0.8337, 0.001, 0.5108], ["Si", 0.6668, 0.1674, 0.5108], ["Si", 0.8333, 0.5, 0.5101], ["Si", 0.0006, 0.8343, 0.5105], ["Si", 0.9999, 0.3334, 0.5107], ["C", 0.1667, 0.5, 0.4977], ["C", 0.3333, 0.8333, 0.4977], ["C", 0.1667, 1.0, 0.4977], ["C", 0.3333, 0.3333, 0.4977], ["C", 0.5, 0.6667, 0.4977], ["C", 0.5, 0.1667, 0.4977], ["C", 0.6667, 0.5, 0.4977], ["C", 0.8333, 0.8333, 0.4977], ["C", 0.6667, 1.0, 0.4977], ["C", 0.8333, 0.3333, 0.4977], ["C", 0.0, 0.6667, 0.4977], ["C", 0.0, 0.1667, 0.4977], ["Si", 0.1667, 0.5, 0.4588], ["Si", 0.3333, 0.8333, 0.4588], ["Si", 0.1667, 1.0, 0.4588], ["Si", 0.3333, 0.3333, 0.4588], ["Si", 0.5, 0.6667, 0.4588], ["Si", 0.5, 0.1667, 0.4588], ["Si", 0.6667, 0.5, 0.4588], ["Si", 0.8333, 0.8333, 0.4588], ["Si", 0.6667, 1.0, 0.4588], ["Si", 0.8333, 0.3333, 0.4588], ["Si", 0.0, 0.6667, 0.4588], ["Si", 0.0, 0.1667, 0.4588], ["C", 0.1667, 0.6667, 0.4459], ["C", 0.3333, 0.0, 0.4459], ["C", 0.1667, 0.1667, 0.4459], ["C", 0.3333, 0.5, 0.4459], ["C", 0.5, 0.8333, 0.4459], ["C", 0.5, 0.3333, 0.4459], ["C", 0.6667, 0.6667, 0.4459], ["C", 0.8333, 0.0, 0.4459], ["C", 0.6667, 0.1667, 0.4459], ["C", 0.8333, 0.5, 0.4459], ["C", 0.0, 0.8333, 0.4459], ["C", 0.0, 0.3333, 0.4459], ["Si", 0.1667, 0.6667, 0.4072], ["Si", 0.3333, 0.0, 0.4072], ["Si", 0.1667, 0.1667, 0.4072], ["Si", 0.3333, 0.5, 0.4072], ["Si", 0.5, 0.8333, 0.4072], ["Si", 0.5, 0.3333, 0.4072], ["Si", 0.6667, 0.6667, 0.4072], ["Si", 0.8333, 0.0, 0.4072], ["Si", 0.6667, 0.1667, 0.4072], ["Si", 0.8333, 0.5, 0.4072], ["Si", 0.0, 0.8333, 0.4072], ["Si", 0.0, 0.3333, 0.4072], ["C", 1.0, 0.5, 0.3944], ["C", 0.1667, 0.8333, 0.3944], ["C", 0.0, 0.0, 0.3944], ["C", 0.1667, 0.3333, 0.3944], ["C", 0.3333, 0.6667, 0.3944], ["C", 0.3333, 0.1667, 0.3944], ["C", 0.5, 0.5, 0.3944], ["C", 0.6667, 0.8333, 0.3944], ["C", 0.5, 1.0, 0.3944], ["C", 0.6667, 0.3333, 0.3944], ["C", 0.8333, 0.6667, 0.3944], ["C", 0.8333, 0.1667, 0.3944], ["Si", 1.0, 0.5, 0.3555], ["Si", 0.1667, 0.8333, 0.3555], ["Si", 0.0, 0.0, 0.3555], ["Si", 0.1667, 0.3333, 0.3555], ["Si", 0.3333, 0.6667, 0.3555], ["Si", 0.3333, 0.1667, 0.3555], ["Si", 0.5, 0.5, 0.3555], ["Si", 0.6667, 0.8333, 0.3555], ["Si", 0.5, 1.0, 0.3555], ["Si", 0.6667, 0.3333, 0.3555], ["Si", 0.8333, 0.6667, 0.3555], ["Si", 0.8333, 0.1667, 0.3555], ["C", 0.1667, 0.6667, 0.3426], ["C", 0.3333, 0.0, 0.3426], ["C", 0.1667, 0.1667, 0.3426], ["C", 0.3333, 0.5, 0.3426], ["C", 0.5, 0.8333, 0.3426], ["C", 0.5, 0.3333, 0.3426], ["C", 0.6667, 0.6667, 0.3426], ["C", 0.8333, 0.0, 0.3426], ["C", 0.6667, 0.1667, 0.3426], ["C", 0.8333, 0.5, 0.3426], ["C", 0.0, 0.8333, 0.3426], ["C", 0.0, 0.3333, 0.3426], ["H", 0.1667, 0.6667, 0.3207], ["H", 0.3333, 0.0, 0.3207], ["H", 0.1667, 0.1667, 0.3207], ["H", 0.3333, 0.5, 0.3207], ["H", 0.5, 0.8333, 0.3207], ["H", 0.5, 0.3333, 0.3207], ["H", 0.6667, 0.6667, 0.3207], ["H", 0.8333, 0.0, 0.3207], ["H", 0.6667, 0.1667, 0.3207], ["H", 0.8333, 0.5, 0.3207], ["H", 0.0, 0.8333, 0.3207], ["H", 0.0, 0.3333, 0.3207], ["Si", 0.0033, 0.5071, 0.9994], ["Si", 0.1768, 0.8411, 0.9975], ["Si", 0.9984, 0.0063, 0.9983], ["Si", 0.1688, 0.3379, 0.0002], ["Si", 0.3349, 0.6705, 0.0002], ["Si", 0.334, 0.1708, 0.0016], ["Si", 0.4997, 0.5017, 0.0019], ["Si", 0.6688, 0.8384, 0.0001], ["Si", 0.506, 0.0063, 0.0008], ["Si", 0.6693, 0.336, 0.0001], ["Si", 0.8325, 0.6677, 0.9996], ["Si", 0.8354, 0.1718, 0.0009], ["C", 0.1693, 0.6729, 0.0124], ["C", 0.3361, 0.0048, 0.013], ["C", 0.1658, 0.1686, 0.0128], ["C", 0.3348, 0.5038, 0.0135], ["C", 0.5022, 0.8365, 0.0129], ["C", 0.5015, 0.336, 0.0134], ["C", 0.6678, 0.6698, 0.0128], ["C", 0.8343, 0.0035, 0.0132], ["C", 0.6703, 0.1718, 0.0138], ["C", 0.8355, 0.5042, 0.013], ["C", 0.0033, 0.8376, 0.0097], ["C", 0.003, 0.3396, 0.0125], ["Si", 0.1669, 0.6681, 0.0513], ["Si", 0.3333, 0.0003, 0.0517], ["Si", 0.1659, 0.1665, 0.0516], ["Si", 0.3333, 0.5006, 0.0519], ["Si", 0.5004, 0.8338, 0.0516], ["Si", 0.5003, 0.3335, 0.052], ["Si", 0.667, 0.6672, 0.0518], ["Si", 0.8335, 0.0005, 0.0517], ["Si", 0.6674, 0.1676, 0.0519], ["Si", 0.8339, 0.5008, 0.0516], ["Si", 0.001, 0.8342, 0.0505], ["Si", 0.0006, 0.3347, 0.0515], ["C", 0.1667, 0.5, 0.0644], ["C", 0.3333, 0.8333, 0.0644], ["C", 0.1667, 1.0, 0.0644], ["C", 0.3333, 0.3333, 0.0644], ["C", 0.5, 0.6667, 0.0644], ["C", 0.5, 0.1667, 0.0644], ["C", 0.6667, 0.5, 0.0644], ["C", 0.8333, 0.8333, 0.0644], ["C", 0.6667, 1.0, 0.0644], ["C", 0.8333, 0.3333, 0.0644], ["C", 0.0, 0.6667, 0.0644], ["C", 0.0, 0.1667, 0.0644], ["Si", 0.1667, 0.5, 0.1033], ["Si", 0.3333, 0.8333, 0.1033], ["Si", 0.1667, 1.0, 0.1033], ["Si", 0.3333, 0.3333, 0.1033], ["Si", 0.5, 0.6667, 0.1033], ["Si", 0.5, 0.1667, 0.1033], ["Si", 0.6667, 0.5, 0.1033], ["Si", 0.8333, 0.8333, 0.1033], ["Si", 0.6667, 1.0, 0.1033], ["Si", 0.8333, 0.3333, 0.1033], ["Si", 0.0, 0.6667, 0.1033], ["Si", 0.0, 0.1667, 0.1033], ["C", 0.1667, 0.6667, 0.1162], ["C", 0.3333, 0.0, 0.1162], ["C", 0.1667, 0.1667, 0.1162], ["C", 0.3333, 0.5, 0.1162], ["C", 0.5, 0.8333, 0.1162], ["C", 0.5, 0.3333, 0.1162], ["C", 0.6667, 0.6667, 0.1162], ["C", 0.8333, 0.0, 0.1162], ["C", 0.6667, 0.1667, 0.1162], ["C", 0.8333, 0.5, 0.1162], ["C", 0.0, 0.8333, 0.1162], ["C", 0.0, 0.3333, 0.1162], ["Si", 0.1667, 0.6667, 0.155], ["Si", 0.3333, 0.0, 0.155], ["Si", 0.1667, 0.1667, 0.155], ["Si", 0.3333, 0.5, 0.155], ["Si", 0.5, 0.8333, 0.155], ["Si", 0.5, 0.3333, 0.155], ["Si", 0.6667, 0.6667, 0.155], ["Si", 0.8333, 0.0, 0.155], ["Si", 0.6667, 0.1667, 0.155], ["Si", 0.8333, 0.5, 0.155], ["Si", 0.0, 0.8333, 0.155], ["Si", 0.0, 0.3333, 0.155], ["C", 1.0, 0.5, 0.1677], ["C", 0.1667, 0.8333, 0.1677], ["C", 0.0, 0.0, 0.1677], ["C", 0.1667, 0.3333, 0.1677], ["C", 0.3333, 0.6667, 0.1677], ["C", 0.3333, 0.1667, 0.1677], ["C", 0.5, 0.5, 0.1677], ["C", 0.6667, 0.8333, 0.1677], ["C", 0.5, 1.0, 0.1677], ["C", 0.6667, 0.3333, 0.1677], ["C", 0.8333, 0.6667, 0.1677], ["C", 0.8333, 0.1667, 0.1677], ["Si", 1.0, 0.5, 0.2066], ["Si", 0.1667, 0.8333, 0.2066], ["Si", 0.0, 0.0, 0.2066], ["Si", 0.1667, 0.3333, 0.2066], ["Si", 0.3333, 0.6667, 0.2066], ["Si", 0.3333, 0.1667, 0.2066], ["Si", 0.5, 0.5, 0.2066], ["Si", 0.6667, 0.8333, 0.2066], ["Si", 0.5, 1.0, 0.2066], ["Si", 0.6667, 0.3333, 0.2066], ["Si", 0.8333, 0.6667, 0.2066], ["Si", 0.8333, 0.1667, 0.2066], ["C", 0.1667, 0.6667, 0.2195], ["C", 0.3333, 0.0, 0.2195], ["C", 0.1667, 0.1667, 0.2195], ["C", 0.3333, 0.5, 0.2195], ["C", 0.5, 0.8333, 0.2195], ["C", 0.5, 0.3333, 0.2195], ["C", 0.6667, 0.6667, 0.2195], ["C", 0.8333, 0.0, 0.2195], ["C", 0.6667, 0.1667, 0.2195], ["C", 0.8333, 0.5, 0.2195], ["C", 0.0, 0.8333, 0.2195], ["C", 0.0, 0.3333, 0.2195], ["H", 0.1667, 0.6667, 0.2415], ["H", 0.3333, 0.0, 0.2415], ["H", 0.1667, 0.1667, 0.2415], ["H", 0.3333, 0.5, 0.2415], ["H", 0.5, 0.8333, 0.2415], ["H", 0.5, 0.3333, 0.2415], ["H", 0.6667, 0.6667, 0.2415], ["H", 0.8333, 0.0, 0.2415], ["H", 0.6667, 0.1667, 0.2415], ["H", 0.8333, 0.5, 0.2415], ["H", 0.0, 0.8333, 0.2415], ["H", 0.0, 0.3333, 0.2415], ["O", 0.9656, 0.6702, 0.6471], ["O", 0.3288, 0.6692, 0.9669], ["O", 0.4945, 0.4899, 0.595], ["Nb", 0.91, 0.4982, 0.6808], ["O", 0.5921, 0.6417, 0.9154], ["O", 0.8505, 0.6669, 0.5943], ["O", 0.8878, 0.9007, 0.6589], ["O", 0.9848, 0.021, 0.9647], ["O", 0.4326, 0.9947, 0.6916], ["O", 0.2873, 0.8099, 0.7858], ["O", 0.5506, 0.3958, 0.8447], ["Nb", 0.6317, 0.0105, 0.7821], ["O", 0.265, 0.8231, 0.7272], ["O", 0.676, 0.4873, 0.6387], ["Nb", 0.1838, 0.7442, 0.8265], ["O", 0.3185, 0.3377, 0.9138], ["Ga", 0.0097, 0.0279, 0.6315], ["Nb", 0.5694, 0.2301, 0.8309], ["O", 0.353, 0.1726, 0.5969], ["O", 0.6661, 0.204, 0.7201], ["O", 0.1309, 0.9642, 0.6976], ["O", 0.421, 0.2105, 0.7058], ["Nb", 0.8323, 0.2921, 0.7375], ["O", 0.6011, 0.8986, 0.8764], ["Nb", 0.5509, 0.1832, 0.6819], ["Nb", 0.8489, 0.5318, 0.6198], ["O", 0.4972, 0.0596, 0.7648], ["O", 0.4539, 0.1199, 0.9172], ["O", 0.3511, 0.7405, 0.8363], ["Nb", 0.7087, 0.5813, 0.843], ["O", 0.0017, 0.522, 0.9658], ["O", 0.2447, 0.0419, 0.7556], ["Nb", 0.7849, 0.027, 0.668], ["O", 0.5122, 0.0175, 0.968], ["O", 0.0929, 0.6881, 0.9162], ["Nb", 0.1833, 0.377, 0.8952], ["O", 0.8141, 0.0416, 0.7029], ["O", 0.8233, 0.5027, 0.8568], ["Nb", 0.3355, 0.0323, 0.7883], ["O", 0.1982, 0.9261, 0.8178], ["Ga", 0.8314, 0.4882, 0.9494], ["O", 0.5995, 0.688, 0.8506], ["Nb", 0.8848, 0.0811, 0.9382], ["O", 0.0244, 0.2076, 0.9159], ["O", 0.821, 0.7281, 0.8739], ["O", 0.3376, 0.1779, 0.967], ["Nb", 0.9606, 0.5587, 0.8863], ["O", 0.959, 0.6723, 0.6972], ["O", 0.606, 0.8592, 0.6503], ["O", 0.3589, 0.6821, 0.5974], ["O", 0.1, 0.7138, 0.8612], ["O", 0.8301, 0.177, 0.5961], ["Ga", 0.3316, 0.3373, 0.9497], ["O", 0.4092, 0.8652, 0.9173], ["O", 0.5864, 0.157, 0.8663], ["Nb", 0.6919, 0.7788, 0.8889], ["O", 0.9631, 0.1646, 0.6444], ["O", 0.3582, 0.8707, 0.639], ["O", 0.0164, 0.4251, 0.8873], ["O", 0.9963, 0.995, 0.5958], ["Nb", 0.2566, 0.7041, 0.9327], ["Ga", 0.9784, 0.3098, 0.6179], ["Nb", 0.5043, 0.841, 0.6182], ["O", 0.1815, 0.3395, 0.9671], ["O", 0.9819, 0.4924, 0.5951], ["O", 0.7181, 0.4012, 0.6854], ["O", 0.8196, 0.9182, 0.9135], ["O", 0.8398, 0.4377, 0.759], ["O", 0.6978, 0.1432, 0.6651], ["O", 0.508, 0.0404, 0.8145], ["Ga", 0.6507, 0.6664, 0.9508], ["O", 0.8077, 0.6487, 0.9651], ["Ga", 0.8583, 0.4972, 0.7949], ["O", 0.9634, 0.4008, 0.7076], ["Ga", 0.5441, 0.8255, 0.8399], ["O", 0.7782, 0.6076, 0.8077], ["O", 0.4968, 0.4986, 0.9672], ["Nb", 0.2899, 0.0128, 0.7177], ["O", 0.6768, 0.834, 0.9664], ["O", 0.37, 0.3765, 0.6459], ["O", 0.213, 0.861, 0.9636], ["O", 0.6531, 0.8469, 0.5951], ["Ga", 0.9986, 0.8253, 0.6729], ["Nb", 0.4858, 0.3618, 0.6238], ["O", 0.4145, 0.2113, 0.8062], ["O", 0.8421, 0.172, 0.9676], ["Nb", 0.5622, 0.0496, 0.8991], ["O", 0.6796, 0.361, 0.5957], ["O", 0.7273, 0.1104, 0.9181], ["O", 0.7365, 0.3179, 0.8115], ["O", 0.8126, 0.4974, 0.9135], ["O", 0.0407, 0.5847, 0.8079], ["O", 0.2202, 0.3645, 0.8616], ["O", 0.4668, 0.1756, 0.6446], ["O", 0.6753, 0.3428, 0.967], ["O", 0.1416, 0.3376, 0.5978], ["O", 0.2572, 0.5674, 0.7518], ["Nb", 0.3086, 0.996, 0.6231], ["Nb", 0.3431, 0.7528, 0.7535], ["O", 0.8091, 0.1527, 0.7659], ["O", 0.2759, 0.5723, 0.9116], ["O", 0.921, 0.4134, 0.6435], ["O", 0.1904, 0.865, 0.595], ["O", 0.496, 0.9953, 0.596], ["Ga", 0.3758, 0.0392, 0.95], ["O", 0.6717, 0.9319, 0.8132], ["O", 0.1545, 0.985, 0.6431], ["O", 0.5546, 0.8445, 0.7604]]}, "structure_after_r2scan": {"lattice_angstrom": [[9.228, 5.328, 0.0], [-9.228, 5.328, 0.0], [0.0, 0.0, 48.75]], "sites_fractional": [["Si", 0.9991, 0.4999, 0.5607], ["Si", 0.1679, 0.8375, 0.561], ["Si", 0.9978, 0.9997, 0.5634], ["Si", 0.1603, 0.3334, 0.565], ["Si", 0.3357, 0.6673, 0.5628], ["Si", 0.3378, 0.1699, 0.5626], ["Si", 0.5002, 0.498, 0.5629], ["Si", 0.6665, 0.8369, 0.5617], ["Si", 0.5009, 0.0015, 0.5612], ["Si", 0.6703, 0.3381, 0.5622], ["Si", 0.8344, 0.6681, 0.5602], ["Si", 0.832, 0.1687, 0.5627], ["C", 0.1687, 0.6686, 0.5501], ["C", 0.3353, 0.0032, 0.5489], ["C", 0.1676, 0.1686, 0.5515], ["C", 0.3318, 0.4985, 0.5511], ["C", 0.4991, 0.8342, 0.5487], ["C", 0.5015, 0.3345, 0.5492], ["C", 0.6654, 0.668, 0.5499], ["C", 0.8336, 0.002, 0.5495], ["C", 0.666, 0.1684, 0.5495], ["C", 0.8346, 0.5018, 0.5479], ["C", 0.0008, 0.836, 0.5489], ["C", 0.9991, 0.3337, 0.549], ["Si", 0.1673, 0.6669, 0.5107], ["Si", 0.3339, 0.001, 0.5103], ["Si", 0.1669, 0.1673, 0.5116], ["Si", 0.3325, 0.4991, 0.5114], ["Si", 0.4996, 0.8333, 0.5103], ["Si", 0.5, 0.3332, 0.5106], ["Si", 0.666, 0.6667, 0.5107], ["Si", 0.8335, 0.0004, 0.5108], ["Si", 0.6665, 0.167, 0.5107], ["Si", 0.8333, 0.4997, 0.51], ["Si", 0.0002, 0.8341, 0.5104], ["Si", 0.9999, 0.3329, 0.5107], ["C", 0.1667, 0.5, 0.4977], ["C", 0.3333, 0.8333, 0.4977], ["C", 0.1667, 1.0, 0.4977], ["C", 0.3333, 0.3333, 0.4977], ["C", 0.5, 0.6667, 0.4977], ["C", 0.5, 0.1667, 0.4977], ["C", 0.6667, 0.5, 0.4977], ["C", 0.8333, 0.8333, 0.4977], ["C", 0.6667, 1.0, 0.4977], ["C", 0.8333, 0.3333, 0.4977], ["C", 0.0, 0.6667, 0.4977], ["C", 0.0, 0.1667, 0.4977], ["Si", 0.1667, 0.5, 0.4588], ["Si", 0.3333, 0.8333, 0.4588], ["Si", 0.1667, 1.0, 0.4588], ["Si", 0.3333, 0.3333, 0.4588], ["Si", 0.5, 0.6667, 0.4588], ["Si", 0.5, 0.1667, 0.4588], ["Si", 0.6667, 0.5, 0.4588], ["Si", 0.8333, 0.8333, 0.4588], ["Si", 0.6667, 1.0, 0.4588], ["Si", 0.8333, 0.3333, 0.4588], ["Si", 0.0, 0.6667, 0.4588], ["Si", 0.0, 0.1667, 0.4588], ["C", 0.1667, 0.6667, 0.4459], ["C", 0.3333, 0.0, 0.4459], ["C", 0.1667, 0.1667, 0.4459], ["C", 0.3333, 0.5, 0.4459], ["C", 0.5, 0.8333, 0.4459], ["C", 0.5, 0.3333, 0.4459], ["C", 0.6667, 0.6667, 0.4459], ["C", 0.8333, 0.0, 0.4459], ["C", 0.6667, 0.1667, 0.4459], ["C", 0.8333, 0.5, 0.4459], ["C", 0.0, 0.8333, 0.4459], ["C", 0.0, 0.3333, 0.4459], ["Si", 0.1667, 0.6667, 0.4072], ["Si", 0.3333, 0.0, 0.4072], ["Si", 0.1667, 0.1667, 0.4072], ["Si", 0.3333, 0.5, 0.4072], ["Si", 0.5, 0.8333, 0.4072], ["Si", 0.5, 0.3333, 0.4072], ["Si", 0.6667, 0.6667, 0.4072], ["Si", 0.8333, 0.0, 0.4072], ["Si", 0.6667, 0.1667, 0.4072], ["Si", 0.8333, 0.5, 0.4072], ["Si", 0.0, 0.8333, 0.4072], ["Si", 0.0, 0.3333, 0.4072], ["C", 1.0, 0.5, 0.3944], ["C", 0.1667, 0.8333, 0.3944], ["C", 0.0, 0.0, 0.3944], ["C", 0.1667, 0.3333, 0.3944], ["C", 0.3333, 0.6667, 0.3944], ["C", 0.3333, 0.1667, 0.3944], ["C", 0.5, 0.5, 0.3944], ["C", 0.6667, 0.8333, 0.3944], ["C", 0.5, 1.0, 0.3944], ["C", 0.6667, 0.3333, 0.3944], ["C", 0.8333, 0.6667, 0.3944], ["C", 0.8333, 0.1667, 0.3944], ["Si", 1.0, 0.5, 0.3555], ["Si", 0.1667, 0.8333, 0.3555], ["Si", 0.0, 0.0, 0.3555], ["Si", 0.1667, 0.3333, 0.3555], ["Si", 0.3333, 0.6667, 0.3555], ["Si", 0.3333, 0.1667, 0.3555], ["Si", 0.5, 0.5, 0.3555], ["Si", 0.6667, 0.8333, 0.3555], ["Si", 0.5, 1.0, 0.3555], ["Si", 0.6667, 0.3333, 0.3555], ["Si", 0.8333, 0.6667, 0.3555], ["Si", 0.8333, 0.1667, 0.3555], ["C", 0.1667, 0.6667, 0.3426], ["C", 0.3333, 0.0, 0.3426], ["C", 0.1667, 0.1667, 0.3426], ["C", 0.3333, 0.5, 0.3426], ["C", 0.5, 0.8333, 0.3426], ["C", 0.5, 0.3333, 0.3426], ["C", 0.6667, 0.6667, 0.3426], ["C", 0.8333, 0.0, 0.3426], ["C", 0.6667, 0.1667, 0.3426], ["C", 0.8333, 0.5, 0.3426], ["C", 0.0, 0.8333, 0.3426], ["C", 0.0, 0.3333, 0.3426], ["H", 0.1667, 0.6667, 0.3207], ["H", 0.3333, 0.0, 0.3207], ["H", 0.1667, 0.1667, 0.3207], ["H", 0.3333, 0.5, 0.3207], ["H", 0.5, 0.8333, 0.3207], ["H", 0.5, 0.3333, 0.3207], ["H", 0.6667, 0.6667, 0.3207], ["H", 0.8333, 0.0, 0.3207], ["H", 0.6667, 0.1667, 0.3207], ["H", 0.8333, 0.5, 0.3207], ["H", 0.0, 0.8333, 0.3207], ["H", 0.0, 0.3333, 0.3207], ["Si", 0.0028, 0.5027, 0.9997], ["Si", 0.1729, 0.8352, 0.9979], ["Si", 0.9963, 0.999, 0.9986], ["Si", 0.1673, 0.3325, 0.9998], ["Si", 0.3326, 0.6655, 0.0007], ["Si", 0.3329, 0.166, 0.0013], ["Si", 0.4972, 0.4967, 0.0017], ["Si", 0.6665, 0.8324, 0.0], ["Si", 0.5032, 0.0007, 0.0005], ["Si", 0.6676, 0.3308, 0.0004], ["Si", 0.8307, 0.6632, 0.9998], ["Si", 0.8323, 0.164, 0.9996], ["C", 0.1674, 0.6683, 0.0128], ["C", 0.3342, 0.0002, 0.0129], ["C", 0.1645, 0.1639, 0.0126], ["C", 0.3327, 0.4991, 0.0135], ["C", 0.5009, 0.8323, 0.0127], ["C", 0.5, 0.3319, 0.0133], ["C", 0.6659, 0.6651, 0.0127], ["C", 0.8322, 0.9981, 0.013], ["C", 0.6686, 0.1661, 0.0133], ["C", 0.8347, 0.5002, 0.0129], ["C", 0.001, 0.8322, 0.0103], ["C", 0.0, 0.3334, 0.0117], ["Si", 0.1665, 0.6672, 0.0515], ["Si", 0.333, 0.9997, 0.0516], ["Si", 0.1657, 0.1657, 0.0515], ["Si", 0.333, 0.4997, 0.0519], ["Si", 0.5005, 0.8333, 0.0515], ["Si", 0.4999, 0.3328, 0.0519], ["Si", 0.6665, 0.6665, 0.0517], ["Si", 0.8329, 0.9997, 0.0516], ["Si", 0.6673, 0.1665, 0.0517], ["Si", 0.8339, 0.5001, 0.0516], ["Si", 0.0006, 0.8331, 0.0507], ["Si", 0.9998, 0.3333, 0.0511], ["C", 0.1667, 0.5, 0.0644], ["C", 0.3333, 0.8333, 0.0644], ["C", 0.1667, 1.0, 0.0644], ["C", 0.3333, 0.3333, 0.0644], ["C", 0.5, 0.6667, 0.0644], ["C", 0.5, 0.1667, 0.0644], ["C", 0.6667, 0.5, 0.0644], ["C", 0.8333, 0.8333, 0.0644], ["C", 0.6667, 1.0, 0.0644], ["C", 0.8333, 0.3333, 0.0644], ["C", 0.0, 0.6667, 0.0644], ["C", 0.0, 0.1667, 0.0644], ["Si", 0.1667, 0.5, 0.1033], ["Si", 0.3333, 0.8333, 0.1033], ["Si", 0.1667, 1.0, 0.1033], ["Si", 0.3333, 0.3333, 0.1033], ["Si", 0.5, 0.6667, 0.1033], ["Si", 0.5, 0.1667, 0.1033], ["Si", 0.6667, 0.5, 0.1033], ["Si", 0.8333, 0.8333, 0.1033], ["Si", 0.6667, 1.0, 0.1033], ["Si", 0.8333, 0.3333, 0.1033], ["Si", 0.0, 0.6667, 0.1033], ["Si", 0.0, 0.1667, 0.1033], ["C", 0.1667, 0.6667, 0.1162], ["C", 0.3333, 0.0, 0.1162], ["C", 0.1667, 0.1667, 0.1162], ["C", 0.3333, 0.5, 0.1162], ["C", 0.5, 0.8333, 0.1162], ["C", 0.5, 0.3333, 0.1162], ["C", 0.6667, 0.6667, 0.1162], ["C", 0.8333, 0.0, 0.1162], ["C", 0.6667, 0.1667, 0.1162], ["C", 0.8333, 0.5, 0.1162], ["C", 0.0, 0.8333, 0.1162], ["C", 0.0, 0.3333, 0.1162], ["Si", 0.1667, 0.6667, 0.155], ["Si", 0.3333, 0.0, 0.155], ["Si", 0.1667, 0.1667, 0.155], ["Si", 0.3333, 0.5, 0.155], ["Si", 0.5, 0.8333, 0.155], ["Si", 0.5, 0.3333, 0.155], ["Si", 0.6667, 0.6667, 0.155], ["Si", 0.8333, 0.0, 0.155], ["Si", 0.6667, 0.1667, 0.155], ["Si", 0.8333, 0.5, 0.155], ["Si", 0.0, 0.8333, 0.155], ["Si", 0.0, 0.3333, 0.155], ["C", 1.0, 0.5, 0.1677], ["C", 0.1667, 0.8333, 0.1677], ["C", 0.0, 0.0, 0.1677], ["C", 0.1667, 0.3333, 0.1677], ["C", 0.3333, 0.6667, 0.1677], ["C", 0.3333, 0.1667, 0.1677], ["C", 0.5, 0.5, 0.1677], ["C", 0.6667, 0.8333, 0.1677], ["C", 0.5, 1.0, 0.1677], ["C", 0.6667, 0.3333, 0.1677], ["C", 0.8333, 0.6667, 0.1677], ["C", 0.8333, 0.1667, 0.1677], ["Si", 1.0, 0.5, 0.2066], ["Si", 0.1667, 0.8333, 0.2066], ["Si", 0.0, 0.0, 0.2066], ["Si", 0.1667, 0.3333, 0.2066], ["Si", 0.3333, 0.6667, 0.2066], ["Si", 0.3333, 0.1667, 0.2066], ["Si", 0.5, 0.5, 0.2066], ["Si", 0.6667, 0.8333, 0.2066], ["Si", 0.5, 1.0, 0.2066], ["Si", 0.6667, 0.3333, 0.2066], ["Si", 0.8333, 0.6667, 0.2066], ["Si", 0.8333, 0.1667, 0.2066], ["C", 0.1667, 0.6667, 0.2195], ["C", 0.3333, 0.0, 0.2195], ["C", 0.1667, 0.1667, 0.2195], ["C", 0.3333, 0.5, 0.2195], ["C", 0.5, 0.8333, 0.2195], ["C", 0.5, 0.3333, 0.2195], ["C", 0.6667, 0.6667, 0.2195], ["C", 0.8333, 0.0, 0.2195], ["C", 0.6667, 0.1667, 0.2195], ["C", 0.8333, 0.5, 0.2195], ["C", 0.0, 0.8333, 0.2195], ["C", 0.0, 0.3333, 0.2195], ["H", 0.1667, 0.6667, 0.2415], ["H", 0.3333, 0.0, 0.2415], ["H", 0.1667, 0.1667, 0.2415], ["H", 0.3333, 0.5, 0.2415], ["H", 0.5, 0.8333, 0.2415], ["H", 0.5, 0.3333, 0.2415], ["H", 0.6667, 0.6667, 0.2415], ["H", 0.8333, 0.0, 0.2415], ["H", 0.6667, 0.1667, 0.2415], ["H", 0.8333, 0.5, 0.2415], ["H", 0.0, 0.8333, 0.2415], ["H", 0.0, 0.3333, 0.2415], ["O", 0.9824, 0.6919, 0.6401], ["O", 0.3225, 0.661, 0.9676], ["O", 0.5022, 0.4819, 0.5963], ["Nb", 0.8274, 0.4124, 0.6784], ["O", 0.5707, 0.5869, 0.9156], ["O", 0.8398, 0.6607, 0.5936], ["O", 0.8767, 0.8833, 0.6605], ["O", 0.977, 0.9993, 0.9651], ["O", 0.4176, 0.9337, 0.6936], ["O", 0.2357, 0.6946, 0.7842], ["O", 0.5158, 0.3051, 0.8394], ["Nb", 0.5708, 0.8905, 0.7778], ["O", 0.2163, 0.7102, 0.7227], ["O", 0.6998, 0.4623, 0.6425], ["Nb", 0.1492, 0.6435, 0.8262], ["O", 0.2938, 0.3003, 0.914], ["Ga", 0.9948, 0.0049, 0.6323], ["Nb", 0.5178, 0.1286, 0.8275], ["O", 0.3608, 0.1709, 0.5971], ["O", 0.6206, 0.1444, 0.7224], ["O", 0.1043, 0.8681, 0.6951], ["O", 0.355, 0.1206, 0.7071], ["Nb", 0.7938, 0.1907, 0.7337], ["O", 0.588, 0.8219, 0.8745], ["Nb", 0.499, 0.1322, 0.6848], ["Nb", 0.8654, 0.5379, 0.6179], ["O", 0.4285, 0.9319, 0.7586], ["O", 0.4336, 0.069, 0.9157], ["O", 0.3207, 0.6542, 0.8373], ["Nb", 0.6769, 0.4903, 0.8418], ["O", 0.005, 0.5201, 0.9656], ["O", 0.1861, 0.9262, 0.7537], ["Nb", 0.7754, 0.0228, 0.6685], ["O", 0.5036, 0.0053, 0.9676], ["O", 0.0616, 0.652, 0.9163], ["Nb", 0.1418, 0.3228, 0.8979], ["O", 0.811, 0.0457, 0.7053], ["O", 0.7775, 0.4094, 0.8595], ["Nb", 0.2844, 0.9229, 0.7856], ["O", 0.1538, 0.8195, 0.8153], ["Ga", 0.8288, 0.4827, 0.9502], ["O", 0.5746, 0.5996, 0.8508], ["Nb", 0.8509, 0.0252, 0.9391], ["O", 0.9869, 0.1396, 0.9146], ["O", 0.8019, 0.6516, 0.8725], ["O", 0.3371, 0.1706, 0.9665], ["Nb", 0.9225, 0.5076, 0.8874], ["O", 0.8821, 0.5947, 0.6902], ["O", 0.6064, 0.8616, 0.6503], ["O", 0.3536, 0.679, 0.5971], ["O", 0.0657, 0.6377, 0.8603], ["O", 0.8261, 0.1736, 0.5957], ["Ga", 0.3301, 0.3315, 0.9494], ["O", 0.3732, 0.8001, 0.9141], ["O", 0.5196, 0.0463, 0.8626], ["Nb", 0.6823, 0.7147, 0.8884], ["O", 0.9447, 0.1436, 0.6444], ["O", 0.3514, 0.8627, 0.6386], ["O", 0.9766, 0.3742, 0.8932], ["O", 0.9858, 0.9882, 0.5962], ["Nb", 0.2152, 0.6581, 0.935], ["Ga", 0.9733, 0.2966, 0.6179], ["Nb", 0.4978, 0.8369, 0.6179], ["O", 0.1794, 0.3317, 0.9669], ["O", 0.9902, 0.4951, 0.5945], ["O", 0.6382, 0.3344, 0.6902], ["O", 0.7976, 0.847, 0.9163], ["O", 0.8324, 0.3286, 0.7611], ["O", 0.6944, 0.1396, 0.6666], ["O", 0.4652, 0.943, 0.8086], ["Ga", 0.6502, 0.6564, 0.9493], ["O", 0.8064, 0.6424, 0.9652], ["Ga", 0.8327, 0.3906, 0.7956], ["O", 0.8994, 0.339, 0.7048], ["Ga", 0.5142, 0.7307, 0.8399], ["O", 0.7606, 0.5123, 0.8078], ["O", 0.4938, 0.4929, 0.9671], ["Nb", 0.2528, 0.9056, 0.7171], ["O", 0.6745, 0.8247, 0.9657], ["O", 0.4025, 0.3816, 0.648], ["O", 0.2015, 0.8488, 0.9639], ["O", 0.6484, 0.8436, 0.5952], ["Ga", 0.9514, 0.7686, 0.6716], ["Nb", 0.5049, 0.3547, 0.6246], ["O", 0.3632, 0.1057, 0.8026], ["O", 0.8317, 0.1473, 0.9661], ["Nb", 0.5204, 0.9753, 0.8987], ["O", 0.6836, 0.3597, 0.5955], ["O", 0.6885, 0.0309, 0.9174], ["O", 0.6952, 0.2191, 0.8123], ["O", 0.782, 0.468, 0.9151], ["O", 0.0084, 0.4693, 0.8119], ["O", 0.1769, 0.3231, 0.8639], ["O", 0.46, 0.1562, 0.6457], ["O", 0.6755, 0.335, 0.9674], ["O", 0.1378, 0.3316, 0.5983], ["O", 0.1925, 0.4493, 0.7493], ["Nb", 0.3, 0.9891, 0.6225], ["Nb", 0.2825, 0.6346, 0.7509], ["O", 0.7392, 0.0308, 0.7617], ["O", 0.2229, 0.5113, 0.9183], ["O", 0.9153, 0.3986, 0.6428], ["O", 0.183, 0.861, 0.5944], ["O", 0.4928, 0.9904, 0.5959], ["Ga", 0.3639, 0.0235, 0.9504], ["O", 0.6169, 0.8189, 0.8091], ["O", 0.1618, 0.0037, 0.642], ["O", 0.4915, 0.7192, 0.7567]]}, "definitions": "The barrier for holes is the channel's valence edge less the insulator's, and that for electrons is the insulator's conduction edge less the channel's. By our own rule, the glass's valence edge passes over one filled level for every 20 anions, which in oxides usually puts it 0.2 to 0.7 eV under the highest, and with nitrogen can put it further. Its conduction edge passes over up to as many empty levels that are spread over fewer than ten atoms.", "run_times": ["r²SCAN and HSE06 on the channel's crystal (8 atoms): 8 s on 16 vCPUs (Intel Xeon).", "melt, quench and vibrations of the glass with PET-MAD, 6 runs (96 atoms): 2,056 to 3,158 s each on 4 vCPUs (AMD EPYC).", "r²SCAN relaxation of the glass in the DFT code, 6 runs (96 atoms): 209 to 588 s each on 16 vCPUs (AMD EPYC, Intel Xeon).", "levels of the glass in the DFT code, once with HSE06 and twice with dielectric-dependent PBE0, 6 runs (96 atoms): 271 to 577 s each on 16 vCPUs (AMD EPYC, Intel Xeon).", "melt and quench of the insulator on the channel with PET-MAD, 10 runs (276 atoms): 643 to 1,804 s each on 16 vCPUs (AMD EPYC, Intel Xeon).", "r²SCAN relaxation of the stack in the DFT code, 10 runs (372 atoms): 258 to 443 s each on 16 vCPUs (AMD EPYC, Intel Xeon)."]}